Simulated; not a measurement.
{"formula": "KBeTiS3", "space_group": "Cmcm", "property": "magnetic ground state among collinear orders", "method": {"name": "r²SCAN", "program": "dft", "known_error": "On metals with no moment on V to Ni or in an f shell in our tests, it told rightly whether a magnet has a net moment or is an antiferromagnet in 4 of 7, gave moments to 7 of 18 that have no magnetic order, and made weak magnets' moments several times too large. Its competing phases and elements may have used any of our builds. Put on one zero, their energies agreed within 0.13 meV per atom in nine of ten, but about one magnetic run in fifty ended in another state."}, "notes": ["The moments are spins alone, and a site's is that within a sphere whose radius is about 0.4 of its atom's shortest bond.", "The polarisation is averaged over about 0.1 eV.", "r²SCAN can give a metal moments that are too large, or that the real one lacks, and can choose the wrong order."], "caution": "Some of these results are doubtful; see the notes after them.", "structure": {"cell": {"a": 3.583, "b": 14.049, "c": 9.643}, "sites": [["K", "4c", 0, 0.2588, 0.25], ["Be", "4c", 0, 0.5349, 0.25], ["Ti", "4a", 0, 0, 0], ["S", "4c", 0, 0.9456, 0.25], ["S", "8f", 0, 0.3856, 0.5666]], "relaxed_in": "r²SCAN", "starting_structure": "a calculated one from the Open Quantum Materials Database"}, "values": {"magnetic_order": "ferromagnetic", "kind_of_order_is_decided_in_this_method": false, "net_moment_μB_per_formula_unit": 1.0, "magnetisation_T": 0.096, "site_moments_μB": {"Ti": 0.8}, "spin_polarisation_at_fermi_level_percent": 100, "whole_band_gap_of_the_insulating_spin_eV": 2.04, "list_of_orders": [{"order": "parallel spins", "energy_meV_per_magnetic_atom": 0}, {"order": "spins opposed in none of the Ti–Ti pairs at 3.56 Å, none at 4.79 Å and all at 7.26 Å", "energy_meV_per_magnetic_atom": 0.4}, {"order": "spins opposed in half of the Ti–Ti pairs at 3.56 Å, all at 4.79 Å and 3/4 at 7.26 Å", "energy_meV_per_magnetic_atom": 13.7}, {"order": "spins opposed in all of the Ti–Ti pairs at 3.56 Å, all at 4.79 Å and half at 7.26 Å", "energy_meV_per_magnetic_atom": 14.7}]}, "ground_state": {"method": "r²SCAN", "program": "dft", "energy_above_hull_meV_per_atom": 32}, "notes_on_the_results": {"notes": ["By their coarse meshes of k-points, the list's energies can be several meV off.", "The magnetic order is undecided, since an order that lay near or below parallel spins in rougher runs has no final run on this structure. The values are for the lowest that has one. The pairs that S bridges at over 140° are Ti–S–Ti at 4.82 Å (145°).", "This is the lowest state found from 12 collinear starts. The list's distances and energies, per Ti, are from rougher runs with fewer k-points, on the structure to which parallel spins first relaxed. With the two compared states relaxed and with the full k-points, the best other state (spins opposed in none of the pairs at 3.56 Å, all at 4.79 Å and none at 7.26 Å) lies 4.6 meV per Ti higher. The list leaves out further states, from +16.2 up.", "Parallel spins gain 12.4 meV per Ti by a distortion that changes the crystal's symmetry, to which an opposed order led.", "A distortion to a lower symmetry strains the crystal by up to 0.3% and shifts atoms by up to 0.03 Å, which is averaged out in the structure that is given. Before that averaging, Ti has 6 S (2 at 2.46, 2 at 2.52 and 2 at 2.53 Å).", "Another order, which lay 0.4 meV per Ti above parallel spins in the rougher runs, has no final run on this state's structure. So their lead may be smaller.", "It is a half-metal, with its gap in the minority spin.", "The ground state's bands, in r²SCAN, touch or overlap only slightly, and that functional can close a real gap."]}}